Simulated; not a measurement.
{"defect": "In in place of Hf", "place": "5.8 Å into the amorphous HfO₂ from interface 1, amorphous InGaZn₄O₇ under amorphous HfO₂", "stack": "amorphous HfO₂ on amorphous InGaZn₄O₇", "series": ["In on the Hf site of amorphous HfO₂ in a stack of amorphous HfO₂ on amorphous InGaZn₄O₇, by its depth at interface 1, amorphous InGaZn₄O₇ under amorphous HfO₂"], "model": "The clean cell has 263 atoms and is 11.0 × 11.0 Å in the plane. It repeats 14 Å of amorphous InGaZn₄O₇ and 12 Å of amorphous HfO₂, with no vacuum. The periodic stack has 14 Å of amorphous InGaZn₄O₇ and 12 Å of amorphous HfO₂, with two abrupt interfaces and no hydrogen. Both glasses were melted and quenched together, with walls to keep their cations from mixing, on the learned potential NEP89, and then annealed on the learned potential PET-MAD, while a restraint kept the layers from polarising along the normal. This one was chosen from 10 that r²SCAN relaxed, by their energies, gaps, built-in fields and odd coordinations. r²SCAN aged it by keeping whichever of 560 local disturbances lowered it, and relaxed its atoms and its period at a fixed area. It is one model of many possible local structures.", "method": "Plane-wave PAW DFT in our DFT code, with waves that fade out about a cutoff of 510 eV and end at 561, the one k-point (¼, ¼, ¼) and 0.01 eV of Gaussian smearing. The meta-GGA r²SCAN and the screened hybrid HSE06 each relaxed all the atoms, at a fixed lattice. The learned potential PET-MAD, which knows no charge, relaxed 44 starts near this site and proposed 12 forms. Rough neutral single points, and then the relaxed states' orbitals, suggested which charges could be stable with the Fermi level between about -0.1 and 4.1 eV on HSE06's scale below. No charge past ±4 was tried, nor past ±2 in a cell that differs from the clean one only by an O atom or an added H. r²SCAN relaxed the likeliest forms, and some that were built by rule, with the charge 0 or −1. In each charge that it held, it also relaxed any new form among the lowest two that another learned potential found from those forms and 32 or more distortions. That search had two rounds, whose starts and forms are counted together, repeats included. The second had more and other distortions, and handed up to twice as many forms to r²SCAN. HSE06 relaxed the lowest of them and further starts, with the charge 0 or −1. Each charge's lowest state was then solved again, in every functional, with a free spin and a search for lower electronic states. A charge counts only if it stays at the defect. Its periodic images are removed by this study's own solution of Komsa and Pasquarello's model, with a Gaussian charge and a fitted dipole between layers of calculated permittivity, lined up at the far atoms. As a check, HSE06 relaxed each state again in a cell of twice the area, without that search. A layer's band edges are calculated apart, in the same functional on a k-mesh, and lined up by the potential at its inner atoms. They are the bulk material's, and lack a thin layer's confinement, though a monolayer's are those of the lone sheet. A crystal's have r²SCAN's shift from spin–orbit coupling, which nothing else has, and a glass's lie in the tails of its bands. No energy has vibrations or temperature.", "known_errors": "Against 10 measured levels of dangling bonds at Si and SiC under SiO₂, HSE06 was 0.58 eV off on average (28% of the gap). That failed our check, as it did no better between like cases than predicting no change. On Si its +1/0 levels were on average 0.31 eV too low (28%), and its 0/−1 levels 0.13 eV too high (12%). On SiC those of a C adatom over a second-layer C, which may not be the measured centre, were 2.01 eV too high (62%). Against 46 measured levels of main-group defects in bulk crystals, placed in the middle of such stacks' channels, HSE06 gave a value for 43, and was 0.13 eV off on average (7% of the gap). That missed our marks, but beat predicting no change between like cases. Against 24 measured levels of transition metals placed likewise, HSE06 was 0.18 eV off on average (13% of the gap). That passed our check. Against 9 measured levels in insulators, which are less surely assigned, HSE06 gave a value for 7, and was 0.54 eV off on average (8% of the insulator's calculated gap), mostly too low. That missed our marks, but beat predicting no change between like cases. Against 36 measured valence offsets at insulators, HSE06 was 0.73 eV off on average (36% of their size), mostly too low. That missed our marks, but beat predicting no change between like cases. HSE06's isotropic hyperfine couplings were a median of 22% from 9 measured ones. That missed our marks, but beat predicting no change between like cases. A 4×4 k-mesh moved r²SCAN's formation energies of seven defects by up to 0.03 eV (about 1%) in a stack on Si that is 12 Å wide, and a Si vacancy's by 0.18 eV (about 5%) in one of 11 Å. The search for forms had one round unless the method says two, and it can miss a lower one, above all in a glass. After one round, a harder search put some charge over 0.1 eV lower in r²SCAN in 18 of 70 random defects, by 0.55 eV on average (19% of those formation energies) and up to 1.3. After two, a third round did so in 8 of 50 others, by 0.47 eV on average (23% of those formation energies) and up to 1.0. A state with fewer than two unpaired electrons had our DFT code's light search for lower electronic states, and its standard one lowered none of 180 such states. In 139 defects, VASP's r²SCAN levels on the same structures differed by 0.02 eV on average (0.8% of the first layer's HSE06 gap).", "notes": ["None of the other charges that were tried gave HSE06 a deep level in that range. This cell can't show a shallow level.", "The defect may have further levels in its own layer's wider gap, since a charge whose orbital lies in the bands of amorphous InGaZn₄O₇ can't be kept on it here.", "In HSE06 the valence band of amorphous HfO₂ reaches into the gap of amorphous InGaZn₄O₇, to 0.13 eV, so a level or a Fermi level under that lies in that band.", "In the cell of twice the area, the stack rearranged far from the defect in charge −1, so that gives no check."], "conventions": "Edges, levels and orbitals count from each functional's own valence edge of amorphous InGaZn₄O₇, where that layer comes nearest to the defect. A formation energy has the Fermi level there, and exchanges atoms with tetragonal In and hcp Hf. A solid element has its r²SCAN structure, a dense k-mesh, and no spin unless it's Cr, Mn, Fe, Co or Ni. A hybrid's energy for a metal is a doubtful zero, as the program often warned there of an unstable state, and its search lowered Co and Ni by 0.1 to 0.3 eV an atom. Atoms keep their numbers in the clean stack. The near atoms' places count from the defect's centre, with z across the layers. Each is at its periodic image nearest that, so a bond may cross the cell's edge. An IAO charge is an atom's charge in our DFT code's intrinsic atomic orbitals.", "the_site_in_the_clean_stack_in_HSE06": {"atoms": [{"atom": "Hf159", "bonds_angstrom": ["O 2.082", "O 2.122", "O 2.154", "O 2.162", "O 2.164", "O 2.252", "O 2.290"], "iao_charge": 1.54}]}, "band_edges_eV": {"HSE06": {"amorphous InGaZn₄O₇": {"valence": 0.0, "conduction": 2.47}, "amorphous HfO₂": {"valence": 0.13, "conduction": 5.68}}, "HISS": {"amorphous InGaZn₄O₇": {"valence": 0.0, "conduction": 3.4}, "amorphous HfO₂": {"valence": 0.15, "conduction": 6.51}}, "TASK": {"amorphous InGaZn₄O₇": {"valence": 0.0, "conduction": 2.25}, "amorphous HfO₂": {"valence": -0.04, "conduction": 5.28}}, "r²SCAN": {"amorphous InGaZn₄O₇": {"valence": 0.0, "conduction": 1.32}, "amorphous HfO₂": {"valence": 0.01, "conduction": 4.45}}}, "lowest held charges as the Fermi level rises through the gap of amorphous InGaZn₄O₇": {"HSE06": ["−1"], "HISS": ["−1"], "TASK": ["−1"], "r²SCAN": ["−1"]}, "charge_states": [{"charge": "−1", "formation_energy_eV": {"HSE06": 8.65, "HISS": 9.5, "r²SCAN": 7.56}, "in_HSE06": {"net_spin_moment_mu_B": 0, "atoms": [{"atom": "In264", "bonds_angstrom": {"O196": 2.155, "O251": 2.172, "O82": 2.212, "O200": 2.227, "O75": 2.227, "O247": 2.295}, "iao_charge": 1.15}], "new_bonds_angstrom": {"O75–In264": 2.23, "O80–Hf167": 2.25, "O82–In264": 2.21, "O196–In264": 2.15, "O200–In264": 2.23, "O247–In264": 2.29, "O251–In264": 2.17}, "largest_move_of_a_host_atom_angstrom": {"within 5 Å": 0.79, "beyond": 0.26}, "included_correction_for_periodic_images_eV": 0.03, "near_atoms_angstrom": {"In264": [0.0, 0.0, 0.0], "O196": [0.64, -1.74, -1.1], "O251": [-1.63, 1.04, -1.0], "O82": [1.05, 1.91, 0.38], "O200": [-1.89, -0.97, 0.67], "O75": [1.82, -0.7, 1.07], "O247": [-0.36, 0.24, 2.25], "O80": [1.37, 0.87, -2.6], "Hf181": [-0.54, 3.22, 0.28], "Hf172": [-3.14, -0.52, -1.0], "Hf171": [1.15, -1.08, 2.95], "Hf163": [2.49, -2.31, -0.16], "O212": [-1.74, 2.3, 1.86], "Hf144": [-2.55, 0.26, 2.31], "O94": [-0.05, -2.54, 2.71], "Hf165": [2.97, 1.75, 1.46], "O194": [-1.1, -3.57, 0.32]}}, "higher_forms_without_the_electronic_search": {"r²SCAN": [{"eV_higher": 0.07, "net_spin_moment_mu_B": 0, "new_bonds_angstrom": {"O75–In264": 2.24, "O80–Hf167": 2.76, "O80–In264": 2.37, "O82–In264": 2.22, "O196–In264": 2.18, "O200–In264": 2.4, "O251–In264": 2.17}}]}}], "to_add_to_HSE06's_formation_energies_eV": {"with Hf from amorphous HfO₂ that is in equilibrium with the element O": -10.39}, "charges_tried_and_not_held": {"HSE06": {"0": "the charge or a change of bonds went elsewhere in the stack"}, "r²SCAN": {"0": "a hole lay in the stack's own filled states, wholly or in part"}}, "agreement_of_the_functionals": {"formation_energies_of_one_sign": "1 of 1"}, "run_times": ["r²SCAN relaxation in our DFT code, 8 runs (263 atoms): 108 to 1,338 s each on 16 vCPUs (AMD EPYC, Intel Xeon).", "search of the defect's forms with the learned potential PET-MAD, 2 runs (263 atoms): 271 to 325 s each on 16 vCPUs (AMD EPYC).", "r²SCAN single point with a search for lower states in our DFT code, 2 runs (263 atoms): 160 to 173 s each on 32 vCPUs (AMD EPYC, Intel Xeon).", "r²SCAN rough single points on the proposed forms in our DFT code, 2 runs (263 atoms): 139 to 726 s each on 16 vCPUs (Intel Xeon).", "relaxations with a learned potential, and not DFT, 2 runs (263 atoms): 9 to 17 s each on one shared H100.", "HSE06 relaxation in our DFT code, 2 runs (263 to 526 atoms): 42 to 44 s each on one H200.", "HSE06 single point with a search for lower states in our DFT code (263 atoms): 1,211 s on 32 vCPUs (AMD EPYC).", "HSE06 relaxation in our DFT code (263 atoms): 744 s on 32 vCPUs (AMD EPYC).", "HSE06 relaxation in our DFT code, 2 runs (263 to 526 atoms): 76 to 288 s each on one H100.", "HSE06 single point with a search for lower states in our DFT code (263 atoms): 62 s on one H100.", "HISS single point with a search for lower states in our DFT code (263 atoms): 82 s on one H100.", "HISS single point with a search for lower states in our DFT code (263 atoms): 1,617 s on 32 vCPUs (AMD EPYC).", "TASK single point with a search for lower states in our DFT code (263 atoms): 21 s on one H100.", "TASK single point with a search for lower states in our DFT code (263 atoms): 174 s on 32 vCPUs (AMD EPYC).", "r²SCAN relaxation in our DFT code (263 atoms): 29 s on one H100."]}